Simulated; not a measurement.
{"formula": "Fe(SeO4)F", "space_group": "P-1", "property": "orbital make-up of the electronic states", "method": {"name": "r²SCAN+U (U = 2.5 eV on Fe), with Löwdin's projections of the states", "program": "our DFT code", "known_error": "In our tests on eleven compounds of Cr to Ni, VASP's U, which acts on other orbitals than our DFT code's, gave the d states 1 to 9 points more of the valence edge, in one made the lowest empty state another band's, and moved the d states' centre up by up to 0.4 eV and the anion's p down by up to 0.6 in the five where those were compared, while another choice of orbitals often changes a share by 10 to 60% of itself."}, "notes": ["Our DFT code projects the states on free atoms' orbitals, made orthogonal by Löwdin's method, and our own script averages over energy, so counts and shares are approximate.", "A shell's centre is the mean energy of the middle 80% of its filled states, over all its element's atoms, and its marks are the means around their 10% and 90% points. Its count includes its share of the bonds, so a formally empty shell has one too.", "What a shell has below the lowest energy that is counted, as in the 2s bands of N, O and F, is left out, so its count can be short.", "Energies are from the valence-band top, and states are counted down to −12 eV. A shell may have gaps between its marks, so its centre is a mean and needn't be a level. Weight in a distant band can pull a mark far out, and the centre too.", "The U lowers the filled states of the shell that it acts on and raises the empty ones, so these figures depend on its size.", "The shares of the highest filled and the lowest empty state are means over any states that are degenerate with them. Those within 0.3 eV can differ, since a flatter band nearby can outweigh that state.", "The rest of the states lies in shells that aren't named, such as most elements' outer s, or in no orbital, as between the atoms. Most metals' empty p shells aren't projected on, so their neighbours' counts and shares take in part of that weight.", "These states are calculated without spin–orbit coupling, which would split Se 4p.", "The remaining notes are on the crystal's structure and ground state.", "In our tests on oxides, the gap in r²SCAN with a U missed measured ones by 0.5 eV on average, and was about as often too wide as too narrow.", "r²SCAN+U can choose the wrong magnetic order, or give one to a crystal that really has none."], "caution": "The crystal's structure or ground state is in some doubt; see the notes after the results.", "values": {"filled_shells": {"Fe 3d": {"electrons_per_atom": 5.6, "centre_eV": -5.65, "lower_mark_eV": -7.2, "upper_mark_eV": -1.9}, "Se 4p": {"electrons_per_atom": 1.4, "centre_eV": -5.47, "lower_mark_eV": -6.9, "upper_mark_eV": -2.7}, "O 2p": {"electrons_per_atom": 4.9, "centre_eV": -2.35, "lower_mark_eV": -6.5, "upper_mark_eV": -0.5}, "F 2p": {"electrons_per_atom": 5.7, "centre_eV": -3.09, "lower_mark_eV": -5.7, "upper_mark_eV": -1.5}}, "shares_within_0.3_eV_of_the_valence_band_top_percent": {"O 2p": 88, "Fe 3d": 8, "F 2p": 1, "the rest": 2}, "shares_within_0.3_eV_of_the_conduction_band_bottom_percent": {"Fe 3d": 90, "O 2p": 5, "F 2p": 3, "Se 4p": 1, "the rest": 2}, "shares_of_the_highest_filled_state_percent": {"O 2p": 89, "Fe 3d": 8, "F 2p": 1, "the rest": 2}, "shares_of_the_lowest_empty_state_percent": {"Fe 3d": 88, "O 2p": 4, "F 2p": 2, "Se 4p": 1, "the rest": 5}}, "structure": {"cell": {"a": 5.385, "b": 5.336, "c": 7.593, "alpha": 66.85, "beta": 68.21, "gamma": 82.11}, "sites": [["Fe", "1a", 0, 0, 0], ["Fe", "1g", 0, 0.5, 0.5], ["Se", "2i", 0.3584, 0.0596, 0.2644], ["O", "2i", 0.2216, 0.1941, 0.439], ["O", "2i", 0.3268, 0.8444, 0.8442], ["O", "2i", 0.2182, 0.1719, 0.0882], ["O", "2i", 0.3353, 0.7257, 0.3789], ["F", "2i", 0.0423, 0.3386, 0.7651]], "relaxed_in": "r²SCAN+U (U = 2.5 eV on Fe)", "starting_structure": "a calculated one from the Open Quantum Materials Database"}, "ground_state": {"method": "r²SCAN+U", "program": "our DFT code", "energy_above_hull_meV_per_atom": 0, "magnetic_order": "antiferromagnetic"}, "notes_on_the_results": {"notes": ["The remaining notes are on the crystal's structure and ground state.", "The crystal's relaxation moved far from the starting structure."]}, "run_times": {"this_property": ["Our DFT code, r²SCAN+U single point with density of states (28 atoms, 48 k-points, 567-point k-mesh for the density of states, spin-polarised): 2.1 min on 16 vCPUs (AMD EPYC)."]}}